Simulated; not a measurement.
{"formula": "CrRh2Te4", "space_group": "C2/m", "property": "surface energy and work function", "of": {"face": "(0 0 1)", "terminations": ["Rh, with Te at 1.24 Å beneath it as cut", "Te, with Cr at 0.21 Å beneath it as cut"]}, "method": {"name": "r²SCAN on a slab", "program": "dft", "known_error": "In our r²SCAN tests on four faces of Fe and Ni, work functions were 0.25 to 1.0 eV too low, and Fe's mean surface energy matched measurement; other magnets' are untested."}, "notes": ["The slab was started in the crystal's magnetic order, and no other was tried at the face.", "The surface stress is rough: in our test on one face of a metal, it went from 0.8 to 1.9 N/m with the mesh and the thickness.", "The moments are sizes, for each element's outermost atoms, however deep those lie. Each is within a sphere whose radius is about 0.4 of its atom's shortest bond, so a change in that bond at the face changes the value by that alone.", "The cut breaks 11.1 Rh–Te (2.73 to 2.75 Å), 3.7 Cr–Rh (2.91 Å) and 3.7 Cr–Te (2.83 Å) bonds per nm², for the two new faces together.", "The slab's two sides differ, so its energy and stress are their means, and any pair of numbers is in the order of the terminations.", "The slab is bare and stoichiometric. A learned potential (PET-OMat) chose its cut and starting positions, from which r²SCAN relaxed it, with its middle held. A reconstruction may have been missed, and no other thickness was tried.", "The values leave out spin–orbit coupling.", "The remaining notes are on the crystal's structure and ground state.", "A non-collinear magnetic order, of which none was calculated, may be lower.", "r²SCAN can give a metal moments that are too large, or that the real one lacks, and can choose the wrong order."], "values": {"mean_surface_energy_J_per_m2": 0.77, "work_function_eV": [4.17, 5.06], "mean_tensile_surface_stress_averaged_over_directions_N_per_m": 0.9, "outer_atoms_move_out_from_slab_middle_A": [{"Rh": -0.24}, {"Te": 0.01}], "moment_within_spheres_of_topmost_atoms_μB": [{"Cr": 3.53}, {"Cr": 3.34}], "their_moment_within_spheres_in_the_crystal_μB": [{"Cr": 3.55}, {"Cr": 3.55}]}, "structure": {"cell": {"a": 13.431, "b": 4.037, "c": 7.032, "beta": 120.96}, "sites": [["Cr", "2a", 0, 0, 0], ["Rh", "4i", 0.2529, 0, 0.2632], ["Te", "4i", 0.1334, 0, 0.4688], ["Te", "4i", 0.3666, 0, 0.0343]], "relaxed_in": "r²SCAN", "starting_structure": "a calculated one from the Materials Project", "slab": {"atoms": 28, "thickness_A": 12.1, "surface_cell": {"a": 4.04, "b": 13.43, "gamma": 90.0}}}, "ground_state": {"method": "r²SCAN", "program": "dft", "energy_above_hull_meV_per_atom": 12, "magnetic_order": "antiferromagnetic"}, "notes_on_the_results": {"notes": ["Another cut of this face gives 0.83 J/m²."]}, "run_times": {"this_property": ["The learned potential PET-OMat, first guess at the structure, which DFT may not use (14 atoms): 7 s on 4 vCPUs (Intel Xeon).", "The learned potential PET-OMat, screening and relaxations of candidate slabs, 3 runs (at most 96 atoms): from 36 s (1 face) to 4.2 min (16 faces) on 16 vCPUs, summing to 5.5 min.", "r²SCAN relaxation in a fixed cell, 5 runs (spin-polarised, cell with vacuum): from 48 s (28 atoms, 27 k-points, 5 steps) to 2.6 min (14 atoms, 81 k-points, 5 steps) on 16 vCPUs, summing to 7.6 min.", "r²SCAN single point, 9 runs (spin-polarised): from 60 s (28 atoms, 70 k-points, cell with vacuum) to 2.6 min (28 atoms, 336 k-points) on 16 vCPUs (AMD EPYC), summing to 17 min.", "Together these used 7.9 vCPU-hours.", "These runs were for 5 cuts of its faces together."]}}